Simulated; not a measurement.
{"formula": "Ti3NbAl2", "space_group": "P-3m1", "property": "plasma frequency and Fermi velocity", "method": {"name": "r²SCAN", "program": "The DFT code and BoltzTraP2 26.3.1", "known_error": "In our tests on 28 metals, its plasma frequencies missed the measured ones by 13% in the median and were mostly too high, most of all in the magnets Fe and FeSn, at 1.7 and 2.6 times the measured."}, "notes": ["BoltzTraP2 interpolated the bands from 606 irreducible k-points. The sums over the Fermi surface are at 300 K, without spin–orbit coupling. The plasma frequency is Drude's, unscreened. All electrons are taken to have one mean free path λ, which isn't calculated. Correlations that make electrons heavier are left out.", "These are the figures of the magnetic order that is given, and can change much with that order."], "caution": "The crystal's structure or ground state is in some doubt; see the notes after the results.", "values": {"plasma_frequency_eV": 2.88, "rms_fermi_velocity_1e5_m_per_s": 2.24, "resistivity_times_mean_free_path_1e-16_ohm_m2": 14.5, "lowest_plasma_frequency_eV": 2.65, "highest_plasma_frequency_eV": 3.28, "resistivity_times_mean_free_path_along_best_axis_1e-16_ohm_m2": 11.4, "resistivity_times_mean_free_path_along_worst_axis_1e-16_ohm_m2": 16.7, "spin_polarisation_of_current_percent": -1}, "structure": {"cell": {"a": 4.58, "c": 5.472}, "sites": [["Ti", "1a", 0, 0, 0], ["Ti", "2d", "1/3", "2/3", 0.2724], ["Nb", "1b", 0, 0, 0.5], ["Al", "2d", "1/3", "2/3", 0.7667]], "relaxed_in": "r²SCAN", "starting_structure": "a calculated one from the Materials Project"}, "ground_state": {"method": "r²SCAN", "program": "dft", "energy_above_hull_meV_per_atom": 1, "magnetic_order": "ferromagnetic", "kind_of_order_is_decided_in_this_method": false}, "notes_on_the_results": {"notes": ["The plasma frequency is 2.65 eV in the ab plane and 3.28 along c, with a root mean square of 2.88.", "The resistivity times λ is 16.7 × 10⁻¹⁶ Ω m² in the ab plane and 11.4 along c, with a harmonic mean of 14.5.", "The mean plasma frequency is 2.03 eV for the majority spin and 2.04 eV for the minority spin, which add in squares. In these sums the two spins have 0.46 and 0.58 states per eV and atom, with root-mean-square velocities of 2.37 and 2.13 × 10⁵ m/s. With one relaxation time, the current's spin polarisation is 1%, in favour of the minority spin.", "The remaining notes are on the crystal's structure and ground state.", "The magnetic order is undecided, since the lowest states are too close to rank with confidence. DFT often gives a metal weak moments that the real one lacks, so this one's may not be real."]}, "run_times": {"this_property": ["r²SCAN single point with band energies, 5 runs (6 atoms, 972 k-points, spin-polarised): from 12 s (bands at 102 k-points) to 28 s (bands at 606 k-points) on 16 vCPUs (AMD EPYC), summing to 1.8 min.", "BoltzTraP2, band interpolation and Boltzmann transport, 3 runs (6 atoms): from 7 s (10 bands, 102 irreducible k-points) to 10 s (11 bands, 606 irreducible k-points) on 4 vCPUs (AMD EPYC), summing to 25 s.", "Together these used 30 vCPU-minutes."]}}